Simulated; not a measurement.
{"formula": "K4Ge(P2S6)2", "space_group": "C2/c", "property": "relaxed structure and ground state", "method": {"name": "optB88-vdW", "program": "VASP 6.6.1", "in_general": "The crystal is relaxed with density functional theory in VASP, a plane-wave PAW code, using optB88-vdW, a nonlocal van der Waals functional, with spin. DFT starts from a learned potential's guess (PET-MAD or PET-OMat) where that lies near the starting structure, and from the starting structure too where the guess goes far. A few collinear magnetic orders are tried wherever a moment survives, and the relaxation keeps the starting symmetry unless such an order lowers it. All this is at 0 K, for perfectly ordered crystals, without zero-point energy, spin–orbit coupling or a Hubbard U. VASP gives the energies, forces and stresses, and our own optimiser moves the atoms and the cell, with the stress corrected for the finite cutoff."}, "structure": {"cell": {"a": 11.99, "b": 7.765, "c": 23.34, "beta": 99.55}, "sites": [["K", "8f", 0.0967, 0.0906, 0.1856], ["K", "8f", 0.1835, 0.4765, 0.5448], ["Ge", "4e", 0, 0.5427, 0.25], ["P", "8f", 0.0969, 0.2818, 0.8755], ["P", "8f", 0.1504, 0.4359, 0.3843], ["S", "8f", 0.041, 0.2975, 0.4206], ["S", "8f", 0.0694, 0.321, 0.6781], ["S", "8f", 0.0802, 0.2042, 0.9543], ["S", "8f", 0.1461, 0.3735, 0.2916], ["S", "8f", 0.1923, 0.1431, 0.8292], ["S", "8f", 0.1879, 0.0701, 0.5776]], "relaxed_in": "optB88-vdW", "starting_structure": "a measured one from the Crystallography Open Database", "before_relaxation": {"space_group": "C2/c", "cell": {"a": 12.169, "b": 7.838, "c": 23.185, "beta": 100.19}, "sites": [["K", "8f", 0.0974, 0.0821, 0.1841], ["K", "8f", 0.1862, 0.4786, 0.5458], ["Ge", "4e", 0, 0.5367, 0.25], ["P", "8f", 0.0955, 0.2906, 0.874], ["P", "8f", 0.1473, 0.4357, 0.3834], ["S", "8f", 0.0406, 0.3019, 0.4192], ["S", "8f", 0.0655, 0.3275, 0.6797], ["S", "8f", 0.0764, 0.2097, 0.9511], ["S", "8f", 0.1413, 0.3722, 0.2922], ["S", "8f", 0.1899, 0.159, 0.8285], ["S", "8f", 0.1951, 0.0711, 0.5783]]}}, "values": {"volume_Å3_per_atom": 25.51, "density_g_per_cm3": 2.29, "formation_energy_eV_per_atom": -0.724, "band_gap_eV": 1.87, "least_direct_gap_eV": 1.91, "magnetic_order": "none"}, "measured": ["Measured at an unlisted temperature: a = 12.169 Å, b = 7.838 Å, c = 23.185 Å and β = 100.19° (Morris et al., Journal of the American Chemical Society, 2012; COD 4119038). The relaxed volume is 1.5% smaller. In the measured cell, the relaxed fractional coordinates put every atom within 0.13 Å of its measured place."], "notes_on_the_results": {"notes": ["Relaxed K₄Ge(P₂S₆)₂: space group C2/c, 42 atoms in the primitive cell, 25.51 Å³ per atom, 2.29 g/cm³", "Neighbours: K1 has 9 S at 3.17 to 3.88 Å [1 more S at 4.25 Å]. K2 has 10 S at 3.25 to 3.90 Å [1 more S at 4.67 Å]. Ge has 4 S (2 at 2.26 and 2 at 2.27 Å) [GeS₄ tetrahedron, angles 104 to 124°]. P1 and P2 have 3 S at 1.98 to 2.21 Å and 1 P at 2.28 Å. S1 has 1 P at 1.99 Å and 4 K (3 at 3.18 to 3.42 and 1 at 3.90 Å). S2 has 1 P at 2.19 Å, 1 Ge at 2.26 Å (P–S–Ge 94°) and 2 K at 3.21 and 3.80 Å. S3 has 1 P at 1.98 Å and 3 K (1 at 3.34, 1 at 3.36 and 1 at 3.81 Å). S4 has 1 P at 2.21 Å, 1 Ge at 2.27 Å (P–S–Ge 101°) and 3 K (1 at 3.29, 1 at 3.48 and 1 at 3.76 Å). S5 has 1 P at 2.01 Å and 4 K (2 at 3.33, 1 at 3.82 and 1 at 3.88 Å). S6 has 1 P at 1.99 Å and 3 K (1 at 3.17, 1 at 3.25 and 1 at 3.48 Å). The shortest K–P distance is 3.71 Å.", "Formation energy: −0.724 eV per atom, from bcc K (space group Im-3m), Ge (space group Fd-3m), black P (space group Cmce; measured enthalpies usually start from red P or else from white P, which lies higher) and orthorhombic S₈ (space group Fddd).", "Magnetism: no moments survive from a start with parallel spins.", "Band gap (optB88-vdW): 1.87 eV, indirect, from a point near k = (0.37, 0, 0.37) to a point near k = (0, 0.19, 0). At their nearest, the two edges' k-points lie 0.28 Å⁻¹ apart. The least direct gap is 1.91 eV, at Γ. Here k is in the reciprocal axes of the conventional cell."]}, "run_times": {"this_calculation": ["The learned potential PET-MAD, first guess at the structure, which DFT may not use (42 atoms): 14 s on 4 vCPUs (AMD EPYC).", "VASP, optB88-vdW single point, 2 runs (42 atoms): 3.7 min (9 k-points, spin-polarised, light settings) and 4.3 min (24 k-points) on 32 vCPUs (AMD EPYC).", "The learned potential PET-OMat, finite-difference Hessian to precondition DFT's relaxation (42 atoms): 10 s on 4 vCPUs (AMD EPYC).", "VASP, optB88-vdW relaxation (42 atoms, 9 k-points, 5 steps): 9.6 min on 32 vCPUs (AMD EPYC).", "VASP, optB88-vdW single point with band energies (42 atoms, 12 k-points, bands at 79 k-points): 29 min on 32 vCPUs (AMD EPYC).", "Together these used 25 vCPU-hours."]}}